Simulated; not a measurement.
{"formula": "C26H34N8NiO6S2", "space_group": "P-1", "property": "refractive index and optical absorption", "method": {"name": "r²SCAN+rVV10 by independent particles, moved to HSE06's gap, without excitons, local fields, phonons or spin–orbit coupling", "program": "dft", "known_error": "We have no test on magnets, and in our tests on 54 other crystals with direct gaps over 1.2 eV, it missed the refractive index measured below the gap by 3% on average."}, "notes": ["In a magnet one shift for all transitions is crude, and those within an ion's own shell, which colour many such crystals, are missing.", "The onsets share the error of HSE06's gap. In our tests on 44 magnetic insulators of 3d metals, HSE06 missed the measured gap, mostly an edge of absorption, by 0.7 eV on average, and was usually too wide.", "Coordinates of k are in the reciprocal axes of the conventional cell.", "The remaining notes are on the crystal's structure and ground state.", "Without a U, the gap in r²SCAN+rVV10 of a compound with moments on an open d shell can be several times too narrow.", "r²SCAN+rVV10 can choose the wrong magnetic order, or give one to a crystal that really has none."], "caution": "The crystal's structure or ground state is in some doubt; see the notes after the results.", "values": {"refractive_index_at_long_wavelengths": 1.81, "electronic_permittivity": 3.31, "refractive_index_at_589_nm": 1.89, "refractive_index_at_589_nm_by_polarisation": {"at 45° from a": 1.58, "another way at 45° from a": 1.81, "at 30° from c": 2.27}, "birefringence_at_long_wavelengths": 0.535, "birefringence_at_589_nm": 0.686, "abbe_number": 11, "onset_of_direct_absorption_at_1_per_μm_eV": 2.85, "onset_above_band_gap_eV": 0.04, "onset_of_direct_absorption_at_10_per_μm_eV": 3.28, "direct_absorption_at_589_nm_per_μm": 0, "efficiency_of_an_ideal_solar_cell_0.5_μm_thick_by_direct_absorption_percent": 4.9}, "structure": {"cell": {"a": 7.095, "b": 9.708, "c": 11.229, "alpha": 96.5, "beta": 106.57, "gamma": 98.95}, "sites": [["N", "2i", 0.1095, 0.3685, 0.2178], ["N", "2i", 0.1622, 0.1623, 0.9435], ["N", "2i", 0.2359, 0.897, 0.0278], ["N", "2i", 0.3722, 0.775, 0.5552], ["H", "2i", 0.0443, 0.6369, 0.647], ["H", "2i", 0.0206, 0.6417, 0.9742], ["H", "2i", 0.0492, 0.4924, 0.8772], ["H", "2i", 0.087, 0.5338, 0.3482], ["H", "2i", 0.1063, 0.2583, 0.2106], ["H", "2i", 0.0993, 0.1455, 0.4136], ["H", "2i", 0.2238, 0.4068, 0.4152], ["H", "2i", 0.2092, 1.003, 0.5793], ["H", "2i", 0.2203, 0.8835, 0.8392], ["H", "2i", 0.3026, 0.6477, 0.8115], ["H", "2i", 0.3096, 0.5457, 0.2031], ["H", "2i", 0.3179, 0.381, 0.1173], ["H", "2i", 0.3692, 0.6446, 0.973], ["H", "2i", 0.4252, 0.4181, 0.2849], ["H", "2i", 0.4301, 0.7477, 0.3335], ["H", "2i", 0.4449, 0.8065, 0.1443], ["H", "2i", 0.4611, 0.8834, 0.9402], ["Ni", "1a", 0, 0, 0], ["C", "2i", 0.0572, 0.6066, 0.8892], ["C", "2i", 0.0926, 0.4217, 0.3429], ["C", "2i", 0.1674, 0.0561, 0.3952], ["C", "2i", 0.1859, 0.0223, 0.2732], ["C", "2i", 0.1925, 0.2225, 0.8632], ["C", "2i", 0.2271, 0.9766, 0.4874], ["C", "2i", 0.265, 0.6813, 0.8964], ["C", "2i", 0.2844, 0.9075, 0.252], ["C", "2i", 0.3008, 0.843, 0.9214], ["C", "2i", 0.3055, 0.4334, 0.2049], ["C", "2i", 0.3137, 0.8609, 0.4621], ["C", "2i", 0.3263, 0.8683, 0.1355], ["C", "2i", 0.349, 0.8307, 0.3474], ["O", "2i", 0.1203, 0.0941, 0.186], ["O", "2i", 0.3403, 0.8021, 0.6574], ["O", "2i", 0.4514, 0.6744, 0.531], ["S", "2i", 0.2367, 0.3072, 0.7541]], "relaxed_in": "r²SCAN+rVV10", "starting_structure": "a measured one from the Crystallography Open Database"}, "ground_state": {"method": "r²SCAN+rVV10", "program": "dft", "energy_above_hull_meV_per_atom": 272, "magnetic_order": "ferromagnetic", "kind_of_order_is_decided_in_this_method": false}, "notes_on_the_results": {"notes": ["Every transition is moved up by 1.25 eV, which makes the least direct gap 2.85 eV, as in HSE06. The band gap in HSE06 is 2.82 eV, and without a phonon or the flip of a spin nothing is absorbed between the two.", "The transition across r²SCAN+rVV10's least direct gap, at the zone-boundary point k = (0.5, −0.5, 0), is weak: its Kane energy 2|p|²/m is 0.09 eV, as a mean over polarisations. The first transition at that point whose mean Kane energy is 1 eV or more lies 1.10 eV higher.", "Some polarisation reaches 1 per μm at 2.85 eV, and at 3.65 eV all of them do, a spread of 0.80 eV. The first polarisation lies at 35° from c and the last at 50° from b, 84° apart. In between, the strongest absorption falls back to 0.00 per μm, at 3.08 eV.", "Up to 10 eV, the mean ε₂, smoothed by 0.1 eV, has 6 peaks, of which the lowest in energy and the most prominent are 1.3 at 3.3 eV, 3.6 at 3.8 eV, 2.5 at 5.9 eV and 3.2 at 7.2 eV.", "The mean indices, the absorption, its onsets and the efficiency are from n and k averaged over the three principal polarisations, whose permittivities are the eigenvalues of the complex tensor. The electronic permittivity is the mean of those eigenvalues in the static limit, and so needn't be the mean index squared.", "Sunlight (AM1.5G) offers 3.0 mA/cm² above the band gap of 2.82 eV, of which a film 500 nm thick on a mirror, with no reflection at its front, absorbs 2.1. With only the radiative loss of a perfect absorber with that gap, a film's efficiency would be 4.9%.", "The remaining notes are on the crystal's structure and ground state.", "Its volume ends 7% smaller than in the measured structure from which it began. The calculation leaves out thermal and zero-point expansion.", "The magnetic order is undecided, since the lowest states are too close to rank with confidence. The spins lie 7.1 Å or more apart and hardly couple, so they would be paramagnetic at all but the lowest temperatures."]}, "run_times": {"this_property": ["HSE06 single point with band energies (77 atoms, 12 k-points, bands at 8 k-points, spin-polarised): 2.7 min on 32 vCPUs (Intel Xeon).", "r²SCAN+rVV10 single point with independent-particle optics (77 atoms, 72 k-points, 36-point k-mesh for the optics, 307 bands, k·p interpolation between the k-points, spin-polarised): 4.1 min on 16 vCPUs (Intel Xeon).", "r²SCAN+rVV10 single point with independent-particle optics (77 atoms, 72 k-points, 1 k-point for the optics, 103 empty bands, spin-polarised): 5.2 min on 16 vCPUs (Intel Xeon).", "Together these used 3.9 vCPU-hours."]}}